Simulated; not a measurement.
{"formula": "Cs4Mg3H10", "space_group": "Cmce", "property": "point defect", "of": {"defect": "Ba on Cs's site", "site": ["Cs", "8f", 0, 0.0464, 0.3609]}, "method": {"name": "HSE06 supercell at one k-point, with the atoms held where r²SCAN left them after a search in PBEsol, and corrected for its size", "program": "VASP 6.6.1, with our DFT code for the band gap and the permittivities, and pydefect 0.10.1 for the correction"}, "notes": ["Only the nearest neighbours are listed, so longer bonds may be left out.", "The remaining notes are on the crystal's structure and ground state.", "The measured crystal that matches it was made under high pressure, and may be only metastable at normal pressure.", "The gap in r²SCAN is typically 20 to 30% too narrow, by our tests."], "caution": "Some of these results are doubtful; see the notes after them.", "structure": {"cell": {"a": 6.236, "b": 14.729, "c": 13.708}, "sites": [["Cs", "8f", 0, 0.0464, 0.3609], ["Cs", "8f", 0, 0.2459, 0.1056], ["Mg", "4a", 0, 0, 0], ["Mg", "8f", 0, 0.1168, 0.8441], ["H", "8e", 0.25, 0.3918, 0.25], ["H", "8f", 0, 0.0235, 0.1416], ["H", "8f", 0, 0.2553, 0.3535], ["H", "16g", 0.2056, 0.0945, 0.9603]], "relaxed_in": "r²SCAN", "starting_structure": "a measured one, of the deuterated compound, from the Crystallography Open Database"}, "values": {"host_band_gap_eV": 4.27, "stable_charges": [1, 0], "further_charges_may_be_stable": true, "transition_levels": [{"charges": "+1/0", "above_valence_band_eV": 3.9, "below_conduction_band_eV": 0.37}]}, "ground_state": {"method": "r²SCAN", "program": "our DFT code", "energy_above_hull_meV_per_atom": 0, "magnetic_order": "none"}, "notes_on_the_results": {"notes": ["Charges from +1 to −1 were calculated, in a supercell of 102 atoms whose images lie 11.9 Å apart. There, at one mean-value k-point, away from Γ, VASP relaxed 13 defect structures with PBEsol, and then, with r²SCAN, the best at each charge that the defect held. A relaxation stops, often at its first step in the second functional, once it is predicted to gain under 4 meV more in the first or 8 meV in the second, and that gain is counted. One that runs out of steps may have up to 50 meV left. The size correction (after Kumagai and Oba) uses a static permittivity of 7.1 to 9.8 by axis. Of two sites it is on the one that is lowest at a charge of +1, by 0.18 eV in PBEsol. Its other charges were started only there, and on another site its levels may differ.", "VASP then ran HSE06 on three of the defect's structures and on the perfect cell, with the atoms held. Those are the states that were stable in r²SCAN or might become so, and the hybrid hasn't tested any other charge. The valence-band top is the perfect cell's highest level, moved by r²SCAN's step from its k-point to the true top, and the gap of 4.3 eV is HSE06's by our DFT code.", "As the Fermi level rises through the gap, the defect's charge goes from +1 to 0. (+1/0) lies 3.90 eV above the valence-band top and 0.37 eV below the conduction-band bottom. No negative state was found to be stable in the gap (but no starting structure put a second electron into the first one's distortion).", "Counting from the valence-band top, the study from r²SCAN's energies, in the same gap, has (+1/0) at 3.61 eV. That study's energy at a charge of 0 isn't plain r²SCAN's, whose self-interaction tends to spread a carrier. The trapped electron's energy is taken from its orbital, as calculated in the same structure without that carrier. Not all of that study's levels are settled.", "At a charge of +1, it has 10 H at 2.68 to 3.16 Å, where Cs had 10 H at 3.02 to 3.15 Å, and lies 0.3 Å off the site. At a charge of 0, with one unpaired electron and 47% of the atoms' spin on one Ba, it has 9 H at 2.77 to 3.08 Å, where Cs had 10 H at 3.02 to 3.15 Å (of which 1 H is now 3.49 Å away), and lies 0.4 Å off the site.", "With self-interaction taken out, the study in r²SCAN traps an electron 0.66 eV from the conduction-band bottom, at a charge of 0. Methods can differ by half an eV or more on such a carrier, even on one structure.", "At a charge of −1 the extra electrons spread widely from each of the search's usual starting structures that settled in PBEsol, whose conduction band lies too low. So four distorted starting structures were relaxed again at a k-point where that band lies 0.29 eV higher. None gave a settled structure with those electrons localised in the gap. A DX centre isn't ruled out.", "HSE06 often makes so wide a gap too narrow, by a few tenths of an eV or, in the widest, by over 2 eV, so levels may lie further from one edge or both than is given, and one just inside the true gap may be missed."], "on_the_method": {"known_error": "Twenty donors' levels were 0.13 eV from measured ones on average, but the eight deeper than 0.1 eV were 0.3 off and the worst 1.2."}}, "run_times": {"this_property": ["Our DFT code, r²SCAN single point (34 atoms, 16 k-points): 19 s on 4 vCPUs (Intel Xeon).", "Our DFT code, HSE06 single point with band energies (34 atoms, 12 k-points, bands at 2 k-points): 2.5 min on 16 vCPUs (AMD EPYC).", "Our DFT code, r²SCAN single point with band energies (34 atoms, 40 k-points, bands at 4 k-points): 7 s on 16 vCPUs (AMD EPYC).", "Our DFT code, r²SCAN DFPT Γ-point phonons, permittivity and Born charges with their ground state (34 atoms, 16 k-points, further k-points of its own for the field's response): 74 s on 16 vCPUs (AMD EPYC).", "pydefect, finite-size charge corrections, 19 runs: 1 to 4 s each on 4 vCPUs (AMD EPYC), summing to 48 s.", "Its runs, timed or not, include those on the perfect crystal, and the semilocal search for the defect's structures."]}}